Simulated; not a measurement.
{"formula": "TiTa14Cr", "space_group": "Cmmm", "property": "magnetic ordering temperature, exchange couplings and magnons", "method": {"name": "r²SCAN linear response, with a classical Monte Carlo", "program": "The DFT code and UppASD 6.0.2"}, "notes": ["The spins are turned slightly, with all the electrons free to relax, and the energy is mapped on E = −Σ J e·e over pairs of unit vectors, so a positive J favours parallel spins.", "The Curie–Weiss temperature is much rougher than an ordering temperature, and can have the wrong sign where couplings compete.", "A coupling's neighbours are the number of such pairs that an atom of its first site has, on average.", "An element's sites are numbered as they come in the structure.", "The values leave out spin–orbit coupling.", "The remaining notes are on the crystal's structure and ground state.", "r²SCAN puts the magnetic metals Cr, Fe and Co too low in energy beside many of their compounds, so one that has been made can seem unstable, most of all where that element is among its competing phases.", "r²SCAN can give a metal moments that are too large, or that the real one lacks, and can choose the wrong order."], "caution": "Some of these results are doubtful; see the notes after them.", "structure": {"cell": {"a": 6.592, "b": 9.28, "c": 9.263}, "sites": [["Ti", "2a", 0, 0, 0], ["Ta", "2c", 0.5, 0, 0.5], ["Ta", "2d", 0, 0, 0.5], ["Ta", "4e", 0.25, 0.25, 0], ["Ta", "4f", 0.25, 0.25, 0.5], ["Ta", "8n", 0, 0.2483, 0.2474], ["Ta", "8o", 0.2533, 0, 0.245], ["Cr", "2b", 0.5, 0, 0]], "relaxed_in": "r²SCAN", "starting_structure": "a guess, made by putting other elements into a known structure and scaling its cell"}, "values": {"curie_temperature_K": 119, "mean_field_temperature_K": 157, "curie_weiss_temperature_K": 157, "model_keeps_the_order": true, "magnon_bandwidth_meV": 62, "mean_spins_by_hirshfeld_partitioning_μB": {"Cr": 2.31}, "chief_couplings": [{"pair": "Cr–Cr", "distance_Å": 5.69, "neighbours": 4, "J_meV": 1.9}, {"pair": "Cr–Cr", "distance_Å": 6.59, "neighbours": 2, "J_meV": 11.0}, {"pair": "Cr–Cr", "distance_Å": 9.26, "neighbours": 2, "J_meV": 3.1}, {"pair": "Cr–Cr", "distance_Å": 9.28, "neighbours": 2, "J_meV": 1.7}, {"pair": "Cr–Cr", "distance_Å": 11.38, "neighbours": 4, "J_meV": -0.9}, {"pair": "Cr–Cr", "distance_Å": 11.38, "neighbours": 4, "J_meV": -0.4}, {"pair": "Cr–Cr", "distance_Å": 13.11, "neighbours": 4, "J_meV": 1.3}]}, "ground_state": {"method": "r²SCAN", "program": "dft", "energy_above_hull_meV_per_atom": 55, "magnetic_order": "ferrimagnetic"}, "notes_on_the_results": {"notes": ["In this calculation it is a metal. The moments on Ti (0.84 μB), Ta2 (0.10 μB), Ta3 (0.29 μB) and Ta6 (0.14 μB) count as induced, and not as spins. Induced moments are by Hirshfeld's partitioning. The spins of Cr are given the atoms' own moments, by Hirshfeld's partitioning, since the DFT code's figure for the moment that turns with each is much smaller, or of the other sign. The magnons depend on that choice, and are rough.", "All of one atom's couplings add up to: Cr +40.6 meV. The model fades them out between 12 and 24 Å, and each sum is of the faded ones, though the chief couplings are given whole.", "In the model this order is stable against every small turn, so no spiral, canting or other order lies lower.", "The magnons are from linear spin-wave theory without anisotropy, and the stiffness D of ħω = Dq² is 8520 meV Å², the geometric mean of three principal values that run from 7700 to 10000. That is an exchange stiffness A of 1.3 pJ/m. The stiffness is for the crystal's own net moment, which is 0.05 times the sum of the model's spins. With the two so far apart, neither stiffness is given as a value. The higher magnons would be broadened by the electrons' spin flips.", "The response is on a k-mesh of 500 points, with a smearing of 0.1 eV.", "A metal's distant couplings converge slowly. In our test on 142 metals of up to 16 atoms, by the force theorem, a k-mesh 1.5 times as fine, with the couplings faded out by 36 Å, changed the mean-field temperature by a median 1%. It changed those stiffnesses and magnon speeds that we would give as values by a median 3%, and one in ten by over 14%, and it reversed the order's stability against small turns in 9 of the metals."]}, "run_times": {"this_property": ["r²SCAN single point (16 atoms, 48 k-points, spin-polarised, light settings): 25 s on 4 vCPUs (Intel Xeon).", "r²SCAN single point with exchange couplings (16 atoms, 500 k-points, spin-polarised): 8.0 min on 60 vCPUs (Intel Xeon).", "UppASD, classical Heisenberg Monte Carlo temperature scan with the model's ground state and spin waves (1 spin and 105 couplings per cell, supercells of some thousands of spins): 3.3 min on 2 vCPUs (AMD EPYC).", "Together these used 8.1 vCPU-hours."]}}